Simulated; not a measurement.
{"formula": "TaNb2Se4", "space_group": "C2/m", "property": "electric field gradients and quadrupole couplings", "method": {"name": "r²SCAN", "program": "dft", "known_error": "In our tests on 74 crystals, none a known magnet or with a U, 83 quadrupole couplings lay typically 10% from the measured ones, but small ones can be far off, and in four salts with nearly degenerate d orbitals Fe's Mössbauer splittings were mostly 1.6 to 3 times too large."}, "notes": ["The gradients are for atoms at rest. Vzz is the tensor's principal value of largest size. A coupling is the size of eQVzz/h, for the isotope's tabulated quadrupole moment Q (Stone, IAEA, INDC(NDS)-0833, 2021). A site's number counts its element's sites in the structure's order.", "Spin–orbit coupling is left out, which can move the gradients at and beside Ta. In our tests it moved some heavy elements' by next to nothing, and Bi's in Bi₂Se₃ by over half.", "The gradients are those of the magnetic state, whose order, uneven filling of the orbitals or slight distortion can give a site a gradient or an asymmetry that the structure's symmetry forbids. Where it makes a site's atoms differ, the largest is given. An NQR line leaves out the hyperfine field of that order, which would split it.", "The remaining notes are on the crystal's structure and ground state.", "The magnetic orders were compared without spin–orbit coupling, which is strong on Ta, and can change which is lowest."], "caution": "Some of these results are doubtful; see the notes after them.", "structure": {"cell": {"a": 14.095, "b": 3.442, "c": 6.396, "beta": 114.59}, "sites": [["Ta", "2a", 0, 0, 0], ["Nb", "4i", 0.2573, 0, 0.33], ["Se", "4i", 0.1017, 0, 0.4435], ["Se", "4i", 0.3635, 0, 0.0273]], "relaxed_in": "r²SCAN", "starting_structure": "a calculated one from the Alexandria database"}, "values": {"sites": {"Ta": {"Vzz_1e21_V_per_m2": -7.62, "asymmetry": 0.47, "isotope": "181Ta", "quadrupole_coupling_size_MHz": 584, "highest_NQR_line_MHz": 122}, "Nb": {"Vzz_1e21_V_per_m2": 1.4, "asymmetry": 0.85, "Vzz_axis": "at 66° to its shortest bond (to Se)", "isotope": "93Nb", "quadrupole_coupling_size_MHz": 10.8, "highest_NQR_line_MHz": 1.69}, "Se1": {"Vzz_1e21_V_per_m2": -4.05, "asymmetry": 0.39}, "Se2": {"Vzz_1e21_V_per_m2": 2.98, "asymmetry": 0.05}}}, "ground_state": {"method": "r²SCAN", "program": "dft", "energy_above_hull_meV_per_atom": 79, "magnetic_order": "antiferromagnetic"}, "notes_on_the_results": {"notes": ["By Löwdin's projections, Nb's d orbitals hold 4.26 electrons, and dxy + dx²−y² − (dxz + dyz)/2 − dz² is +0.07, with z along the axis of Vzz. These counts move charge from anions to cations, so they compare only between sites with like neighbours, and to about 0.03 electron. A positive imbalance makes Vzz more positive, but uneven p orbitals, which aren't counted, often outweigh it.", "At Ta, Se1 and Se2, a coarser mesh of k-points may change the gradient by up to a quarter, or by 0.04 × 10²¹ V/m² where it is small.", "Where the asymmetry is near 1, Vzz's sign and axis say little.", "The remaining notes are on the crystal's structure and ground state.", "DFT often gives a metal weak moments that the real one lacks, so this one's may not be real."]}, "run_times": {"this_property": ["r²SCAN single point with electric field gradients, 2 runs (14 atoms, spin-polarised): 47 s (7×7×7 k-mesh) and 4.1 min (810 k-points) on 16 vCPUs.", "r²SCAN single point (14 atoms, 384 k-points, spin-polarised): 87 s on 16 vCPUs (AMD EPYC).", "Together these used 1.7 vCPU-hours."]}}